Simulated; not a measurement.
{"formula": "Y2Cu3AgGa4", "space_group": "P-4m2", "property": "electric field gradients and quadrupole couplings", "method": {"name": "r²SCAN", "program": "dft", "known_error": "In our tests on 74 crystals, 83 quadrupole couplings of various elements lay typically 10% from the measured ones, and within 25% four times in five, though small ones can be far off."}, "notes": ["The gradients are for atoms at rest. Vzz is the tensor's principal value of largest size. A coupling is the size of eQVzz/h, for the isotope's tabulated quadrupole moment Q (Stone, IAEA, INDC(NDS)-0833, 2021). A site's number counts its element's sites in the structure's order."], "caution": "Some of these results are doubtful; see the notes after them.", "values": {"sites": {"Y": {"Vzz_1e21_V_per_m2": 3.32, "asymmetry": 0.03}, "Cu1": {"Vzz_1e21_V_per_m2": -0.78, "asymmetry": 0.0, "Vzz_axis": "along c", "isotope": "63Cu", "quadrupole_coupling_size_MHz": 4.16, "highest_NQR_line_MHz": 2.08}, "Cu2": {"Vzz_1e21_V_per_m2": 0.56, "asymmetry": 0.05, "Vzz_axis": "along c (towards a neighbouring Ga)", "isotope": "63Cu", "quadrupole_coupling_size_MHz": 2.99, "highest_NQR_line_MHz": 1.49}, "Ag": {"Vzz_1e21_V_per_m2": -2.05, "asymmetry": 0.0}, "Ga1": {"Vzz_1e21_V_per_m2": -4.08, "asymmetry": 0.0, "isotope": "69Ga", "quadrupole_coupling_size_MHz": 16.9, "highest_NQR_line_MHz": 8.43}, "Ga2": {"Vzz_1e21_V_per_m2": -4.18, "asymmetry": 0.0, "isotope": "69Ga", "quadrupole_coupling_size_MHz": 17.3, "highest_NQR_line_MHz": 8.64}, "Ga3": {"Vzz_1e21_V_per_m2": -0.05, "asymmetry": 0.21, "isotope": "69Ga", "quadrupole_coupling_size_MHz": 0.199, "highest_NQR_line_MHz": 0.1}}}, "structure": {"cell": {"a": 4.12, "c": 10.271}, "sites": [["Y", "2g", 0, 0.5, 0.2569], ["Cu", "1a", 0, 0, 0], ["Cu", "2g", 0, 0.5, 0.6283], ["Ag", "1b", 0.5, 0.5, 0], ["Ga", "1c", 0.5, 0.5, 0.5], ["Ga", "1d", 0, 0, 0.5], ["Ga", "2g", 0, 0.5, 0.8571]], "relaxed_in": "r²SCAN", "starting_structure": "a calculated one from the Alexandria database"}, "ground_state": {"method": "r²SCAN", "program": "dft", "energy_above_hull_meV_per_atom": 27, "magnetic_order": "none"}, "notes_on_the_results": {"notes": ["At Cu1, a coarser mesh of k-points changes the gradient by 8%.", "At Cu2, a coarser mesh of k-points changes the gradient by 8%.", "By Löwdin's projections, Cu1's d orbitals hold 9.71 electrons, and dxy + dx²−y² − (dxz + dyz)/2 − dz² is +0.02, with z along the axis of Vzz; Cu2's d orbitals hold 9.68 electrons, and dxy + dx²−y² − (dxz + dyz)/2 − dz² is 0.00, with z along the axis of Vzz. These counts move charge from anions to cations, so they compare only between sites with like neighbours, and to about 0.03 electron. A positive imbalance makes Vzz more positive, but uneven p orbitals, which aren't counted, often outweigh it.", "At Y, Ag, Ga1, Ga2 and Ga3, a coarser mesh of k-points may change the gradient by up to a quarter, or by 0.04 × 10²¹ V/m² where it is small."]}, "run_times": {"this_property": ["r²SCAN single point with electric field gradients (10 atoms, 2,250 k-points): 39 s on 16 vCPUs (AMD EPYC).", "r²SCAN single point with electric field gradients (10 atoms, 1,024 k-points): 56 s on 4 vCPUs (AMD EPYC).", "r²SCAN single point (10 atoms, 486 k-points): 51 s on 4 vCPUs (AMD EPYC).", "Together these used 18 vCPU-minutes."]}}